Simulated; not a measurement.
{"formula": "Y12Co6Si", "space_group": "Im-3", "property": "magnetocrystalline anisotropy and orbital moments", "method": {"name": "r²SCAN with spin–orbit coupling, by second variation with a local stand-in for r²SCAN's exchange–correlation kernel in the spins' response", "program": "dft", "known_error": "We haven't tested its orbital moments against measurements."}, "notes": ["Orbital moments are means over a site's atoms, within atomic spheres, in second variation, and positive where parallel to the atom's spin.", "The finest k-mesh has 125 points, with 241 empty bands and a smearing of 0.1 eV.", "The remaining notes are on the crystal's structure and ground state.", "r²SCAN puts the magnetic metals Cr, Fe and Co too low in energy beside many of their compounds, so one that has been made can seem unstable, most of all where that element is among its competing phases.", "r²SCAN can give a metal moments that are too large, or that the real one lacks, and can choose the wrong order."], "values": {"anisotropy_constant_MJ_per_m3": null, "orbital_moments_μB": {"spins along a": {"Y": -0.004, "Co": 0.042}}}, "structure": {"cell": {"a": 9.648}, "sites": [["Y", "24g", 0, 0.1926, 0.2995], ["Co", "12e", 0.1116, 0, 0.5], ["Si", "2a", 0, 0, 0]], "relaxed_in": "r²SCAN", "starting_structure": "a calculated one from the Alexandria database"}, "ground_state": {"method": "r²SCAN", "program": "dft", "energy_above_hull_meV_per_atom": 47, "magnetic_order": "ferrimagnetic"}, "notes_on_the_results": {"notes": ["Spin–orbit coupling is added to the collinear state by second variation. In r²SCAN the spin moments within atomic spheres are Y −0.13, Co 0.95 μB.", "The crystal and its order are cubic, so to second order in the coupling no direction is favoured. The fourth-order constant that is left isn't calculated. In a metal it is usually some hundredths of a MJ/m³, but can be much more where an atom has a large orbital moment."]}, "run_times": {"this_property": ["r²SCAN single point with force-theorem magnetic anisotropy (19 atoms, 5×5×5 k-mesh, spin-polarised): 65 s on 16 vCPUs (AMD EPYC)."]}}